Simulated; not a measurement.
{"formula": "Ca2ZnSbAs", "space_group": "P2_1/m", "property": "Mössbauer parameters", "of": {"nucleus": "121Sb"}, "method": {"name": "r²SCAN+rVV10", "program": "dft", "known_error": "In our tests its isomer shifts missed 16 measured ones by 0.5 mm/s on average, and its quadrupole couplings missed 83 measured ones of various elements, three of them Sb's, by 10% in the median."}, "notes": ["The parameters are for atoms at rest. Velocities are for the γ ray of 37.13 keV. The coupling is eQVzz, for the ground level's tabulated quadrupole moment Q of −543 mb (Stone, IAEA, INDC(NDS)-0833, 2021).", "The isomer shift is against InSb, from the density at the nucleus by a straight line that is fitted to the measured shifts of 16 sites. In our tests that line put InSb itself at +0.47 mm/s, and not at zero. How well it ranks similar crystals hasn't been tested.", "Spin–orbit coupling is left out, which can move the gradients at and beside Sb. In our tests it moved some heavy elements' by next to nothing, and Bi's in Bi₂Se₃ by over half.", "Where the asymmetry is near 1, the signs and Vzz's axis say little.", "The remaining notes are on the crystal's structure and ground state.", "Without spin–orbit coupling, a narrow gap in r²SCAN+rVV10 of a compound of Sb, Te, Hg or Tl can be too wide as well as too narrow."], "structure": {"cell": {"a": 7.446, "b": 4.3, "c": 8.848, "beta": 106.04}, "sites": [["Ca", "2e", 0.1772, 0.25, 0.3967], ["Ca", "2e", 0.2219, 0.25, 0.9696], ["Zn", "2e", 0.504, 0.25, 0.7301], ["Sb", "2e", 0.706, 0.25, 0.3043], ["As", "2e", 0.8295, 0.25, 0.8222]], "relaxed_in": "r²SCAN+rVV10", "starting_structure": "a calculated one from the Alexandria database"}, "values": {"sites": {"Sb": {"isomer_shift_mm_per_s": 1.14, "quadrupole_coupling_mm_per_s": 2.01, "Vzz_1e21_V_per_m2": 4.58, "asymmetry": 0.99}}}, "ground_state": {"method": "r²SCAN+rVV10", "program": "dft", "energy_above_hull_meV_per_atom": 68, "magnetic_order": "none"}, "notes_on_the_results": {"notes": ["At Sb the asymmetry is so near 1 that the quadrupole coupling and Vzz have no sign.", "By Löwdin's projections, Sb's valence shell holds 1.68 s and 4.39 p electrons, of which the p orbital along the axis of Vzz holds 1.51 electrons, and the two across it 1.44 each on average. These counts move charge from anions to cations, so they compare only between sites with like neighbours, and to about 0.03 electron. In our tests an imbalance of under 0.2 electron followed the gradient poorly. In a few test crystals an s electron was worth about −19 mm/s of shift, and a p electron +1."]}, "run_times": {"this_property": ["r²SCAN+rVV10 single point with electric field gradients (10 atoms, 144 k-points): 9 s on 16 vCPUs (AMD EPYC).", "r²SCAN+rVV10 single point (10 atoms, 144 k-points): 12 s on 16 vCPUs (AMD EPYC).", "Together these used 5.6 vCPU-minutes."]}}